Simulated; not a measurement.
{"formula": "CaVAsO6", "space_group": "P-31c", "property": "point defect", "of": {"defect": "O vacancy"}, "method": {"name": "DD-RSH-CAM supercell at one k-point, with the atoms held where r²SCAN left them after a search in PBEsol, and corrected for its size", "program": "Our DFT code for the hybrid's energies, with VASP 6.6.1 for the search and the defect's orbitals, our DFT code for the band gap and the permittivities, and pydefect 0.10.1 for the correction", "known_error": "Seven anion vacancies' levels were 0.2 eV from measured ones on average. Those checks against measurement, and any on this hybrid's levels in the notes, took its energies from VASP, and weren't repeated with our DFT code's, which are used here."}, "notes": ["The remaining notes are on the crystal's structure and ground state.", "The gap in r²SCAN is typically 20 to 30% too narrow, by our tests."], "caution": "Some of these results are doubtful; see the notes after them.", "values": {"host_band_gap_eV": 4.39, "stable_charges": [2, 1, 0], "further_charges_may_be_stable": true, "transition_levels": [{"charges": "+2/+1", "above_valence_band_eV": 2.19, "below_conduction_band_eV": 2.2}, {"charges": "+1/0", "above_valence_band_eV": null, "below_conduction_band_eV": null}]}, "structure": {"cell": {"a": 4.913, "c": 10.053}, "sites": [["Ca", "2b", 0, 0, 0], ["V", "2c", "1/3", "2/3", 0.25], ["As", "2d", "2/3", "1/3", 0.25], ["O", "12i", 0.0067, 0.383, 0.6476]], "relaxed_in": "r²SCAN", "starting_structure": "a calculated one from the Alexandria database"}, "ground_state": {"method": "r²SCAN", "program": "our DFT code", "energy_above_hull_meV_per_atom": 62, "magnetic_order": "none"}, "notes_on_the_results": {"notes": ["By its imaginary polar vibration the perfect crystal would distort at 0 K, and these numbers are for the undistorted form.", "Charges from +2 to 0 were calculated, in a supercell of 72 atoms whose images lie 9.8 Å apart. There, at one mean-value k-point, away from Γ, VASP relaxed six defect structures with PBEsol, and then, with r²SCAN, the best at each charge that the defect held. A relaxation stops, often at its first step in the second functional, once it is predicted to gain under 4 meV more in the first or 8 meV in the second, and that gain is counted. One that runs out of steps may have up to 50 meV left. The size correction (after Kumagai and Oba) uses a static permittivity taken as 24 to 196 by axis. In our DFT code's perturbation theory with r²SCAN a polar vibration is imaginary, at 76i cm⁻¹, so the crystal has no static permittivity of its own, and that vibration is taken as real and very soft.", "VASP then ran DD-RSH-CAM on four of the defect's structures and on the perfect cell, with the atoms held. Those are the states that were stable in r²SCAN or might become so, and the hybrid hasn't tested any other charge. The valence-band top is the perfect cell's highest level, moved by r²SCAN's step from its k-point to the true top, and the gap of 4.4 eV is DD-RSH-CAM's by our DFT code. DD-RSH-CAM's share of exact exchange falls from 100% at short range to 21% at long range, which is the inverse of the crystal's electronic permittivity, and is half way between at 0.3 Å. Where a band edge is made of d levels whose shell isn't full, DD-RSH-CAM's gap can be far too wide: by 1 to 3 eV in the monoxides from MnO to NiO (Liu et al., 2020, J. Phys.: Condens. Matter 32, 015502). In our tests it is 0.7 eV too wide in TiO₂, whose shell is empty, and in LiCoO₂, whose cobalt has no moment, it is 6.5 eV where HSE06 gives 4.2. Our DFT code then ran each of VASP's DD-RSH-CAM supercells again, with its own PAW files, starting from VASP's spins, and sought no other spin. The hybrid's energies and forces, the potentials for its size corrections and the perfect cell's levels are all our DFT code's. VASP's runs give only the shapes and heights of the defect's orbitals, which decide whether a state counts, and the atoms' shares of the spin.", "As the Fermi level rises through the gap, the defect's charge goes from +2 to +1, then 0. (+2/+1) lies 2.19 eV above the valence-band top and 2.20 eV below the conduction-band bottom. (+1/0) isn't settled: at a charge of 0, a further electron may well be held like the one before it, but this method can't show by how much. It isn't known whether the defect can turn negative.", "Counting from the valence-band top, the study from r²SCAN's energies, in HSE06's gap of 3.1 eV, has (+2/+1) at 2.11 eV; (+1/0) not settled. That puts (+2/+1) 1.00 eV below HSE06's conduction-band bottom. That study's energy at a charge of +1 isn't plain r²SCAN's, whose self-interaction tends to spread a carrier. The trapped electron's energy is taken from its orbital, as calculated in the same structure without that carrier.", "At a charge of +2, its nearest As (at first 1.83 Å away) moves about 0.3 Å outwards, and its nearest V (at first 1.87 Å away) moves about 0.4 Å outwards. At a charge of +1, with one unpaired electron and 88% of the atoms' spin on one V, its nearest As (at first 1.83 Å away) moves about 0.3 Å outwards, and its nearest V (at first 1.87 Å away) moves about 0.4 Å outwards.", "At a charge of +2, DD-RSH-CAM leaves a force of 1.3 eV/Å, net of any in the perfect cell, on an atom, so that state might gain up to some tenths of an eV by relaxing. With self-interaction taken out, the study in r²SCAN traps an electron 1.00 eV from the conduction-band bottom, at a charge of +1. Methods can differ by half an eV or more on such a carrier, even on one structure.", "These further numbers aren't settled. By DD-RSH-CAM's own states, at +2, +1 and 0, (+1/0) lies 1.00 eV inside the conduction band."]}, "run_times": {"this_property": ["Our DFT code, r²SCAN DFPT permittivity and Born charges with their ground state (18 atoms, 75 k-points, further k-points of its own for the field's response): 17 s on 16 vCPUs (AMD EPYC).", "Our DFT code, RPA@r²SCAN dielectric matrix at one q-point with its ground state (18 atoms, 4 k-points, 877 empty bands, 150 eV screening cutoff): 18 s on 16 vCPUs (Intel Xeon).", "Our DFT code, DD-RSH-CAM single point (18 atoms, 48 k-points): 76 s on 16 vCPUs (Intel Xeon).", "Our DFT code, DD-RSH-CAM's screened stand-in single point with band energies (18 atoms, 48 k-points, bands at 1 k-point): 62 s on 16 vCPUs (Intel Xeon).", "Our DFT code, r²SCAN single point (18 atoms, 48 k-points): 13 s on 4 vCPUs (Intel Xeon).", "Our DFT code, HSE06 single point with band energies (18 atoms, 48 k-points, bands at 1 k-point): 71 s on 16 vCPUs (Intel Xeon).", "Our DFT code, r²SCAN single point with band energies (18 atoms, 108 k-points, bands at 4 k-points): 23 s on 4 vCPUs (Intel Xeon).", "Our DFT code, r²SCAN DFPT Γ-point phonons, permittivity and Born charges with their ground state (18 atoms, 75 k-points, further k-points of its own for the field's response): 65 s on 16 vCPUs (Intel Xeon).", "pydefect, finite-size charge corrections, 15 runs: 2 to 5 s each on 4 vCPUs, summing to 40 s.", "Our DFT code, DD-RSH-CAM single point of a supercell, 5 runs (1 k-point): from 2.1 min (71 atoms) to 29 min (71 atoms, spin-polarised) on 4 vCPUs (Intel Xeon), summing to 69 min.", "Its runs, timed or not, include those on the perfect crystal, and the semilocal search for the defect's structures."]}}